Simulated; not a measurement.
{"material": "amorphous SiO₂/largely crystalline HfO₂ with an oxide layer of 75% Mg and 25% Sr", "family": "dipole layers between amorphous silica and largely crystalline hafnia", "design": {"dopant": "Sr", "codopant": "Mg", "share": 75}, "added_cations_1e14_per_cm2": {"Mg": 5.44, "Sr": 1.81}, "method": "Learned potentials made this structure. NEP89 quenched the two films, and PET-MAD relaxed them, and then, with every mass set to 25 u, melted the middle of the stack at 5000 K, held it at 3200 K for 4.5 ps, cooled it to 1400 K in 9 ps and then to 100 K, and relaxed it. r²SCAN at 500 eV (PAW, Γ point, dipole correction) then relaxed it for up to 12 steps, towards 0.12 eV/Å. Atoms tagged 0 stayed where the potentials put them, and those tagged 2 moved as one body. The undoped stacks' and crystalline oxides' values were calculated beforehand in the DFT code, with the same PAW files. A threshold shift is the vacuum step of a blank, which is the same stack with a layer of HfO₂, less this stack's.", "check_against_measurements": "This method missed its check: for six elements, differences between mean shifts were 0.32 V off, where 0.25 was allowed and predicting no change gives 0.44. That supports a large change's direction, and not its size. The other quantities are unchecked. Measured with Sr alone, in other stacks: the most negative of five caps of unknown dose (Kirsch et al., Applied Physics Letters, 2008), whose shifts were 0.25 to 0.6 V in size (Sivasubramani et al., VLSI Symposium 2007).", "limits": "There is no silicon channel, gate metal or fixed charge, and the layer was put at the interface by hand. The potentials have no explicit long-range electrostatics. PET-MAD's energies favour large dipoles more than r²SCAN's do, so it probably exaggerates differences between layers. The slab's free faces can set its gap. The melt's height is fixed by an assumed volume for each oxide, which the added thickness mostly repeats.", "note": "This is one small glass. Its step scatters from glass to glass by 0.6 to 1.2 V, depending on the layer, so only the mean of many is a prediction. A state's shares are as the DFT code divides it among the atoms, and another division would give other shares.", "zero_of_the_shifts": "The blank only adds HfO₂ to HfO₂, which should shift nothing, yet its vacuum step lies 0.26 ± 0.05 V from that of the stack with no layer, for an unknown cause. So the zero of these shifts is unsure by about that much, and those from the blank were mostly more negative than the measured ones.", "threshold_shift_of_all_cells_V": {"mean": -0.595, "standard_error": 0.08, "cells": 128, "mean_from_the_stack_with_no_layer": -0.33}, "r2SCAN": {"vacuum_step_hafnia_less_silica_eV": -1.417, "slab_gap_eV": 3.962, "highest_filled_state_shares": {"Si": 0.01, "O": 0.94, "Hf": 0.03, "Mg": 0.01, "Sr": 0.01}, "lowest_empty_state_shares": {"Si": 0.0, "O": 0.39, "Hf": 0.61, "Mg": 0.0, "Sr": 0.0}, "threshold_shift_V": -0.002, "largest_force_left_eV_per_angstrom": 0.047, "dopants": {"Mg": {"effective_coordination_number": 4.01, "oxygen_bond_angstrom": 2.018, "share_of_its_oxygens_on_Si": 0.44, "share_of_its_oxygens_on_Hf": 0.61}, "Sr": {"effective_coordination_number": 5.91, "oxygen_bond_angstrom": 2.649, "share_of_its_oxygens_on_Si": 0.92, "share_of_its_oxygens_on_Hf": 0.54}}, "Si_O_Si_bridges": 41, "oxygens_on_one_Si": 15, "O_O_bonds": 0}, "structure_from_the_learned_potentials": {"cell_angstrom": [10.5, 10.5, 28.0], "elements": "Si O O Si Si Si Si O O Si Si O Si O O O O O O Si O O Si O O O O Si O Si O Si O O O O O O Si O O O Si O Si O Si Si O Si O Si Si O O Si O O O O O O O Si O Si O O O O O O O O O Hf Hf Hf O O O Hf O Hf O Hf O Hf Hf Hf O O O Hf O O Hf Hf O O Hf Hf O O O Hf O O Hf O O Hf O O O O O Hf Hf O O Hf O O Hf O O Hf Hf O O O O O O O O O O O Hf O O O Mg O Mg O Mg Mg Sr Mg O Mg O O O O O Sr", "tags": "0001100000110101011101100110010111110111010011111000110111100100101010101212122222122221221121121121212111221112112121221122122221112112112111221111111111111111", "positions_angstrom": [[0.76, 0.581, 5.744], [4.452, 4.374, 7.91], [8.65, 3.185, 6.633], [3.794, 3.639, 15.669], [9.525, 5.045, 10.329], [4.683, 7.5, 6.443], [5.706, 1.906, 5.836], [0.191, 9.733, 6.451], [2.17, 0.05, 5.091], [8.631, 1.666, 6.044], [6.827, 6.402, 10.498], [3.888, 8.707, 10.339], [9.533, 9.768, 7.593], [8.896, 7.097, 14.582], [4.379, 6.017, 5.83], [9.051, 2.65, 12.887], [1.183, 1.844, 6.669], [10.234, 8.927, 11.328], [8.05, 5.412, 11.024], [10.282, 7.022, 15.425], [5.341, 3.475, 5.572], [5.734, 10.193, 9.24], [10.462, 2.457, 11.887], [3.704, 10.429, 7.346], [3.813, 7.754, 7.799], [5.537, 10.29, 11.896], [10.316, 6.434, 10.337], [9.352, 4.511, 7.237], [2.787, 3.875, 5.933], [4.898, 5.808, 13.955], [4.206, 8.718, 5.453], [7.757, 5.956, 14.852], [10.083, 10.056, 9.067], [7.295, 6.284, 16.405], [0.449, 5.56, 15.245], [6.417, 7.871, 11.086], [7.197, 1.58, 5.294], [7.884, 9.976, 10.632], [4.28, 4.923, 9.452], [8.295, 4.435, 14.717], [8.646, 0.603, 7.286], [2.37, 4.227, 16.073], [1.56, 3.396, 6.88], [2.054, 3.38, 8.426], [3.162, 7.744, 9.316], [4.577, 3.227, 17.085], [0.7, 7.697, 10.858], [2.619, 2.599, 9.752], [1.569, 8.071, 9.509], [7.62, 7.162, 7.592], [9.89, 1.242, 5.051], [4.726, 0.668, 8.376], [6.311, 9.522, 10.688], [10.368, 3.998, 11.23], [8.622, 8.436, 7.589], [9.489, 10.158, 10.573], [7.326, 6.836, 9.067], [3.664, 1.324, 9.48], [3.645, 3.728, 10.363], [9.582, 4.357, 8.833], [0.354, 4.46, 6.601], [9.914, 1.064, 11.214], [4.675, 0.869, 5.117], [4.265, 4.461, 6.286], [1.606, 2.175, 10.902], [3.661, 10.243, 5.721], [3.235, 6.131, 9.673], [8.454, 5.859, 7.008], [4.678, 4.689, 12.838], [5.608, 1.663, 7.453], [5.643, 5.342, 10.199], [6.298, 7.531, 6.705], [1.751, 3.462, 18.442], [6.57, 1.513, 22.947], [7.678, 8.321, 18.624], [5.132, 1.512, 21.421], [6.983, 1.201, 16.453], [10.387, 5.007, 21.417], [6.244, 10.26, 21.134], [9.015, 5.006, 22.885], [3.718, 6.767, 20.942], [10.382, 1.511, 21.418], [10.196, 1.654, 19.264], [5.129, 8.513, 21.427], [3.716, 10.265, 20.939], [7.717, 10.26, 22.519], [8.976, 3.251, 20.934], [3.732, 7.038, 18.798], [7.72, 6.759, 22.519], [7.72, 3.256, 22.517], [10.014, 3.309, 17.049], [5.522, 10.267, 17.297], [3.759, 8.517, 22.899], [0.917, 4.976, 17.281], [7.52, 5.083, 18.839], [8.97, 6.761, 20.935], [4.135, 10.26, 18.747], [8.862, 10.044, 18.703], [1.318, 8.512, 22.946], [10.105, 5.006, 19.146], [2.467, 6.761, 22.524], [8.665, 3.21, 18.678], [6.253, 3.26, 21.126], [0.809, 1.377, 15.572], [8.729, 1.446, 15.385], [3.63, 3.031, 18.868], [1.004, 3.259, 21.126], [6.576, 5.008, 22.947], [9.794, 2.945, 14.728], [1.565, 7.3, 12.152], [5.082, 6.86, 17.364], [2.469, 3.259, 22.52], [4.933, 4.859, 15.396], [2.801, 8.828, 18.245], [0.996, 6.761, 21.133], [5.023, 8.53, 19.399], [0.994, 10.262, 21.133], [8.841, 6.703, 18.847], [2.465, 10.262, 22.523], [9.011, 8.511, 22.89], [0.06, 10.21, 17.537], [6.396, 8.449, 16.769], [3.76, 1.512, 22.895], [3.725, 3.258, 20.938], [6.008, 4.916, 17.426], [6.245, 6.762, 21.136], [1.323, 5.009, 22.946], [10.381, 8.512, 21.419], [5.136, 5.009, 21.422], [10.024, 6.926, 17.097], [7.183, 3.228, 17.137], [10.166, 8.377, 19.342], [8.966, 10.262, 20.932], [4.659, 4.933, 19.118], [2.748, 1.17, 18.131], [6.571, 8.51, 22.949], [4.942, 1.572, 19.377], [3.074, 10.145, 13.383], [1.318, 1.515, 22.948], [7.839, 1.288, 18.533], [0.891, 1.656, 17.611], [3.662, 2.567, 14.528], [3.764, 5.01, 22.891], [9.01, 1.506, 22.892], [3.592, 10.21, 11.452], [5.915, 8.749, 14.998], [2.235, 1.348, 14.141], [8.073, 9.836, 16.658], [0.98, 8.358, 17.824], [5.201, 10.161, 13.897], [2.318, 4.918, 12.43], [2.339, 8.249, 13.722], [0.636, 8.395, 15.2], [9.886, 10.268, 15.664], [1.981, 6.426, 18.078], [0.908, 2.614, 13.272], [6.497, 6.206, 13.865], [6.064, 1.24, 14.747], [3.695, 6.848, 13.993], [6.537, 3.032, 13.157]]}, "structure_after_r2SCAN": {"cell_angstrom": [10.5, 10.5, 28.0], "elements": "Si O O Si Si Si Si O O Si Si O Si O O O O O O Si O O Si O O O O Si O Si O Si O O O O O O Si O O O Si O Si O Si Si O Si O Si Si O O Si O O O O O O O Si O Si O O O O O O O O O Hf Hf Hf O O O Hf O Hf O Hf O Hf Hf Hf O O O Hf O O Hf Hf O O Hf Hf O O O Hf O O Hf O O Hf O O O O O Hf Hf O O Hf O O Hf O O Hf Hf O O O O O O O O O O O Hf O O O Mg O Mg O Mg Mg Sr Mg O Mg O O O O O Sr", "tags": "0001100000110101011101100110010111110111010011111000110111100100101010101212122222122221221121121121212111221112112121221122122221112112112111221111111111111111", "positions_angstrom": [[0.76, 0.581, 5.744], [4.452, 4.374, 7.91], [8.65, 3.185, 6.633], [4.003, 3.53, 15.332], [9.532, 5.062, 10.311], [4.683, 7.5, 6.443], [5.706, 1.906, 5.836], [0.191, 9.733, 6.451], [2.17, 0.05, 5.091], [8.631, 1.666, 6.044], [6.847, 6.403, 10.494], [3.902, 8.674, 10.323], [9.533, 9.768, 7.593], [9.061, 6.96, 14.245], [4.379, 6.017, 5.83], [9.058, 2.617, 12.679], [1.183, 1.844, 6.669], [10.309, 8.932, 11.336], [8.054, 5.384, 11.017], [10.442, 6.833, 15.087], [5.341, 3.475, 5.572], [5.751, 10.177, 9.194], [10.512, 2.456, 11.748], [3.704, 10.429, 7.346], [3.813, 7.754, 7.799], [5.611, 10.348, 11.79], [10.252, 6.486, 10.281], [9.352, 4.511, 7.237], [2.787, 3.875, 5.933], [5.027, 5.774, 13.722], [4.206, 8.718, 5.453], [7.874, 5.88, 14.555], [10.151, 10.022, 9.037], [7.459, 6.205, 16.12], [0.578, 5.357, 14.854], [6.429, 7.877, 11.077], [7.197, 1.58, 5.294], [7.948, 9.926, 10.55], [4.287, 4.92, 9.449], [8.342, 4.341, 14.488], [8.646, 0.603, 7.286], [2.613, 4.224, 15.692], [1.56, 3.396, 6.88], [2.054, 3.38, 8.426], [3.166, 7.715, 9.307], [4.739, 3.062, 16.745], [0.719, 7.667, 10.826], [2.644, 2.604, 9.728], [1.577, 8.049, 9.478], [7.62, 7.162, 7.592], [9.89, 1.242, 5.051], [4.726, 0.668, 8.376], [6.37, 9.511, 10.627], [10.439, 4.039, 11.178], [8.622, 8.436, 7.589], [9.551, 10.122, 10.533], [7.381, 6.864, 9.083], [3.677, 1.298, 9.5], [3.685, 3.697, 10.338], [9.582, 4.357, 8.833], [0.354, 4.46, 6.601], [9.98, 1.036, 11.119], [4.675, 0.869, 5.117], [4.265, 4.461, 6.286], [1.613, 2.171, 10.85], [3.661, 10.243, 5.721], [3.227, 6.108, 9.655], [8.454, 5.859, 7.008], [4.718, 4.692, 12.604], [5.608, 1.663, 7.453], [5.672, 5.361, 10.125], [6.298, 7.531, 6.705], [1.96, 3.293, 18.03], [6.754, 1.313, 22.61], [7.858, 8.125, 18.344], [5.316, 1.312, 21.084], [7.132, 1.034, 16.207], [10.572, 4.807, 21.08], [6.428, 10.06, 20.798], [9.199, 4.806, 22.548], [3.902, 6.567, 20.605], [10.566, 1.311, 21.082], [10.392, 1.484, 18.95], [5.314, 8.313, 21.09], [3.9, 10.065, 20.602], [7.902, 10.06, 22.182], [9.161, 3.051, 20.597], [3.887, 6.851, 18.464], [7.904, 6.559, 22.183], [7.905, 3.056, 22.18], [10.174, 3.157, 16.739], [5.689, 10.114, 17.024], [3.943, 8.317, 22.562], [1.106, 4.808, 16.933], [7.709, 4.915, 18.524], [9.154, 6.561, 20.598], [4.289, 10.072, 18.44], [9.041, 9.838, 18.384], [1.502, 8.312, 22.61], [10.298, 4.813, 18.83], [2.652, 6.561, 22.187], [8.847, 3.038, 18.38], [6.437, 3.06, 20.789], [0.961, 1.184, 15.306], [8.863, 1.273, 15.135], [3.817, 2.836, 18.532], [1.188, 3.059, 20.789], [6.76, 4.808, 22.61], [9.818, 2.861, 14.515], [1.586, 7.204, 12.092], [5.219, 6.66, 17.035], [2.653, 3.059, 22.184], [5.188, 4.708, 15.085], [2.982, 8.638, 17.885], [1.181, 6.561, 20.796], [5.193, 8.333, 19.056], [1.179, 10.062, 20.796], [9.032, 6.517, 18.517], [2.649, 10.062, 22.186], [9.195, 8.311, 22.553], [0.227, 10.024, 17.226], [6.535, 8.285, 16.5], [3.944, 1.312, 22.559], [3.91, 3.058, 20.601], [6.197, 4.754, 17.124], [6.429, 6.562, 20.799], [1.508, 4.809, 22.61], [10.566, 8.312, 21.082], [5.32, 4.809, 21.086], [10.187, 6.687, 16.748], [7.353, 3.047, 16.871], [10.366, 8.173, 18.997], [9.151, 10.062, 20.596], [4.857, 4.732, 18.798], [2.912, 0.984, 17.841], [6.755, 8.31, 22.613], [5.125, 1.385, 19.042], [3.159, 10.093, 13.217], [1.502, 1.315, 22.611], [8.041, 1.099, 18.249], [1.063, 1.464, 17.301], [3.805, 2.485, 14.166], [3.948, 4.81, 22.555], [9.194, 1.306, 22.555], [3.674, 10.259, 11.305], [6.041, 8.652, 14.751], [2.32, 1.285, 13.89], [8.23, 9.638, 16.371], [1.158, 8.174, 17.435], [5.27, 10.108, 13.748], [2.283, 4.856, 12.569], [2.486, 8.195, 13.554], [0.817, 8.203, 14.966], [10.025, 10.114, 15.362], [2.124, 6.257, 17.767], [0.928, 2.6, 13.157], [6.621, 6.176, 13.574], [6.165, 1.174, 14.55], [3.827, 6.8, 13.902], [6.525, 2.936, 12.899]]}, "run_times": ["melt and quench of 2 cells with the learned potential PET-MAD, 64 runs (160 atoms): 2,382 to 5,599 s each on 4 vCPUs (AMD EPYC, Intel Xeon).", "r²SCAN relaxation, 128 runs (160 atoms): 110 to 929 s each on 16 vCPUs (AMD EPYC, Intel Xeon).", "HSE06 single point, 4 runs (160 atoms): 426 to 671 s each on 16 vCPUs (AMD EPYC)."]}